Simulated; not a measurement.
{"material": "amorphous Ge₂₆Se₄₃Te₃₁", "family": "infrared chalcogenide glasses", "design": {"base": "Se", "second": "Ge", "second_percent": 26, "third": "Te", "third_percent": 31, "fourth": null, "fourth_percent": 0}, "nominal_atomic_percent": {"Ge": 26.0, "Se": 43.0, "Te": 31.0}, "method": "One cell of this glass, which learned potentials quenched from the melt and DFT then relaxed. One cell's values scatter about the glass's. The melts were cooled under a load, which was chosen to bring six trial glasses near their measured densities. So fast a quench leaves more disorder than a real glass has, and the composition may really crystallise or unmix. VASP then calculated the cells in r²SCAN+rVV10 at one k-point, without spin. A cell counts as relaxed if no force is over 0.15 eV/Å. A learned potential proposes how the ions follow a strain or a field, and directions in which it slides are pinned. That can leave one cell's modulus a fifth too high. The moduli are Voigt's averages, an upper bound. Neighbours are counted within 0.4 Å of the sum of their covalent radii but not across four-membered rings, and their means are over the atoms. The mean bond length averages each kind of bond's median. The formation energy is from the elements' crystals and molecules, whose runs had their own cutoff and k-meshes, with no correction. The electrons' responses are plain r²SCAN's. The spectrum is of independent electrons on a finer mesh, with the empty bands raised by HSE06's shift. Tauc's line is fitted where α is 100,000 to 400,000 per cm. The index is at 1550 nm, from that spectrum alone. The index leaves out the defects' absorption, below the Tauc gap or under 0.25 eV in r²SCAN. A nearly gapless cell's index can be a fifth from the others'.", "check_against_measurements": {"summary": "Against measurements on chalcogenide films and glasses, this method's mean error, and its root-mean-square error in a change, were: density 3% low and 4% (32 cases, and 1 with no value); Young's modulus 14% low and 20% (32 cases); index 7% high and 11% (18 cases); dielectric constant κ 4% high and 24% (8 cases, and 2 with no value); Tauc gap 22% low and 29% (27 cases). Over amorphous materials of all sorts, they were 1% high and 2% for 50 bond lengths, and 1% high and 13% for 53 coordination numbers. Between like materials the Tauc gap did no better than predicting no change. There were too few cases to judge dielectric constant κ. No formation energy or thermal conductivity was compared.", "properties": {"density": {"bar": "met", "least_change_taken_as_resolved": "10%"}, "Young's modulus": {"bar": "missed, with an error in a change of 20%, against a bar of 13% and 44% for predicting no change", "least_change_taken_as_resolved": "22%"}, "refractive index": {"bar": "missed, with an error in a change of 11%, against a bar of 3.5% and 22% for predicting no change", "least_change_taken_as_resolved": "13%"}, "mean bond length": {"bar": "missed, with an error in a change of 2.7% among films, against a bar of 2% and 22% for predicting no change", "least_change_taken_as_resolved": "4%"}, "mean coordination number": {"bar": "missed, with an error in a change of 13% (15% among films), against a bar of 10% and 69% for predicting no change", "least_change_taken_as_resolved": "17%"}}, "failed": {"Tauc gap, between like materials": "an error in a change of 29%, against a bar of 9% and 24% for predicting no change"}}, "atoms_in_the_cell": {"Ge": 26, "Se": 43, "Te": 31}, "density_g_per_cm3": 4.635, "youngs_modulus_gpa": 17.104, "mean_coordination": 2.6, "mean_bond_length_angstrom": 2.498, "formation_energy_ev_per_atom": -0.102, "static_dielectric_constant": 12.549, "refractive_index": 2.953, "tauc_gap_ev": 1.108, "bulk_modulus_gpa": 11.57, "shear_modulus_gpa": 6.822, "electronic_dielectric_constant": 8.469, "hse06_gap_between_levels_at_gamma_ev": 1.135, "failures": [], "structure_from_the_learned_potential": {"cubic_cell_side_angstrom": 14.813, "positions_angstrom": {"Ge": [[12.574, 4.918, 1.896], [13.698, 11.887, 3.747], [9.531, 7.958, 11.364], [5.378, 5.823, 7.973], [14.168, 0.399, 4.943], [8.889, 14.21, 8.472], [3.051, 11.506, 7.724], [0.336, 9.432, 2.624], [9.619, 8.579, 8.338], [6.386, 6.261, 11.429], [0.288, 6.823, 8.576], [2.873, 2.259, 4.973], [12.922, 6.653, 11.421], [11.985, 1.838, 7.622], [6.169, 9.815, 0.844], [11.984, 2.916, 14.544], [8.167, 4.477, 3.054], [1.892, 7.351, 1.053], [2.55, 7.995, 6.926], [1.196, 4.157, 2.715], [4.91, 3.761, 10.867], [1.21, 1.728, 2.068], [11.117, 14.451, 13.79], [11.841, 13.904, 10.306], [5.969, 13.143, 8.672], [6.41, 3.52, 5.295]], "Se": [[8.309, 2.46, 4.318], [2.332, 8.266, 3.202], [14.425, 12.97, 5.709], [7.516, 13.667, 10.383], [10.224, 0.204, 11.661], [9.346, 10.019, 10.203], [2.31, 5.061, 0.791], [3.811, 4.237, 8.806], [5.092, 10.951, 8.853], [11.286, 2.921, 2.006], [7.258, 4.135, 10.826], [11.905, 1.034, 5.376], [2.49, 10.131, 5.912], [4.354, 5.499, 12.408], [4.56, 7.043, 6.108], [3.115, 0.806, 3.144], [13.523, 9.583, 4.324], [0.497, 7.011, 6.24], [13.204, 8.058, 9.405], [11.465, 7.937, 12.792], [7.743, 7.538, 12.898], [5.968, 7.567, 9.482], [7.362, 13.546, 6.771], [13.104, 0.893, 13.941], [2.719, 4.551, 4.485], [11.592, 12.595, 2.814], [14.108, 0.418, 2.555], [1.249, 11.842, 9.282], [0.541, 11.727, 2.044], [0.782, 1.872, 6.156], [7.975, 9.11, 6.632], [12.311, 4.319, 11.213], [10.817, 12.861, 8.424], [14.422, 8.016, 0.844], [5.863, 4.969, 3.516], [9.661, 6.489, 9.496], [14.098, 5.179, 3.676], [3.314, 8.411, 14.296], [2.315, 7.82, 9.275], [13.774, 4.467, 14.716], [7.334, 4.762, 7.12], [4.9, 1.916, 6.163], [4.157, 14.673, 8.625]], "Te": [[10.894, 6.917, 1.673], [10.342, 4.026, 12.85], [8.757, 10.202, 1.0], [5.397, 7.36, 0.716], [0.025, 4.284, 9.066], [8.119, 4.602, 0.463], [10.036, 12.412, 4.817], [9.507, 1.928, 8.419], [4.676, 1.277, 11.513], [9.776, 9.557, 4.872], [12.613, 4.363, 7.4], [8.622, 11.471, 13.314], [5.777, 10.653, 13.092], [7.317, 0.761, 13.877], [3.454, 13.631, 6.376], [2.307, 1.367, 14.574], [0.602, 9.59, 12.917], [2.433, 10.919, 11.365], [1.991, 1.09, 10.744], [4.197, 12.826, 13.795], [6.11, 2.726, 0.524], [5.761, 13.395, 1.202], [0.583, 6.846, 12.267], [11.785, 8.721, 6.939], [13.213, 12.049, 11.507], [4.844, 11.174, 2.577], [9.387, 0.104, 0.842], [1.036, 2.876, 12.606], [9.914, 6.124, 4.119], [11.736, 11.901, 13.836], [13.665, 0.614, 9.23]]}}, "structure_relaxed_by_dft": {"cubic_cell_side_angstrom": 14.903, "positions_angstrom": {"Ge": [[12.638, 4.99, 1.906], [13.874, 12.071, 3.544], [9.651, 7.956, 11.445], [5.327, 5.774, 8.15], [14.327, 0.449, 4.793], [8.869, 14.217, 8.609], [2.993, 11.552, 7.831], [0.284, 9.491, 2.513], [9.869, 8.715, 8.438], [6.463, 6.295, 11.528], [0.187, 6.693, 8.588], [2.844, 2.307, 4.939], [12.993, 6.503, 11.507], [11.933, 1.542, 7.7], [6.163, 10.017, 0.756], [12.004, 2.953, 14.655], [8.195, 4.566, 3.112], [1.906, 7.387, 1.028], [2.508, 7.987, 7.03], [1.21, 4.17, 2.637], [5.06, 3.672, 11.112], [1.26, 1.772, 1.924], [11.107, 14.669, 13.917], [12.033, 14.046, 10.446], [5.965, 13.158, 8.824], [6.378, 3.56, 5.351]], "Se": [[8.341, 2.561, 4.417], [2.314, 8.403, 3.142], [0.042, 13.136, 5.381], [7.545, 13.626, 10.541], [10.291, 0.171, 11.71], [9.613, 10.075, 10.38], [2.369, 5.115, 0.746], [3.868, 4.128, 9.074], [5.012, 10.966, 8.972], [11.313, 3.005, 2.036], [7.386, 4.208, 10.879], [11.986, 0.822, 5.288], [2.548, 10.14, 6.007], [4.523, 5.465, 12.618], [4.506, 6.969, 6.265], [3.102, 0.835, 3.129], [13.682, 9.806, 4.294], [0.437, 7.074, 6.268], [13.286, 7.986, 9.55], [11.566, 7.805, 12.897], [7.826, 7.622, 12.96], [5.942, 7.571, 9.591], [7.388, 13.409, 6.93], [13.149, 0.962, 13.968], [2.712, 4.594, 4.434], [11.708, 12.851, 2.925], [14.166, 0.586, 2.415], [1.164, 11.778, 9.366], [0.459, 11.723, 1.712], [0.71, 2.003, 6.051], [8.298, 9.42, 6.772], [12.291, 4.201, 11.267], [10.868, 12.916, 8.626], [14.492, 7.981, 0.806], [5.851, 4.981, 3.527], [9.72, 6.569, 9.518], [14.241, 5.225, 3.626], [3.326, 8.447, 14.344], [2.208, 7.672, 9.363], [13.797, 4.513, 14.789], [7.288, 4.801, 7.186], [4.807, 2.002, 6.246], [4.163, 14.699, 8.911]], "Te": [[10.958, 7.003, 1.747], [10.337, 3.942, 12.9], [8.759, 10.321, 0.921], [5.405, 7.535, 0.729], [14.793, 4.144, 9.036], [8.137, 4.735, 0.523], [11.015, 12.854, 5.385], [9.35, 1.825, 8.282], [4.782, 1.243, 11.896], [10.185, 9.985, 5.127], [12.534, 4.118, 7.362], [8.753, 11.621, 13.349], [5.845, 10.739, 13.066], [7.183, 1.078, 13.673], [3.335, 13.799, 6.648], [2.594, 1.57, 14.586], [0.528, 9.486, 12.897], [2.384, 10.771, 11.373], [1.423, 0.465, 11.024], [4.229, 12.937, 13.584], [6.156, 2.793, 0.671], [5.777, 13.736, 0.829], [0.586, 6.741, 12.31], [12.047, 8.788, 7.054], [13.263, 12.122, 11.751], [4.818, 11.558, 2.313], [9.409, 0.364, 0.766], [1.078, 2.708, 12.586], [9.869, 6.292, 4.139], [11.704, 12.074, 14.005], [13.952, 0.631, 9.409]]}}, "run_times": ["melt and quench on a learned NEP in LAMMPS, and an anneal on PET-MAD-S 1.6, 6 runs (100 atoms): 950 to 1,455 s each on 4 vCPUs (AMD EPYC, Intel Xeon).", "r²SCAN+rVV10 relaxation in VASP, 6 runs (100 atoms): 677 to 1,605 s each on 16 vCPUs (AMD EPYC, Intel Xeon).", "r²SCAN response to a field in VASP, 4 runs (100 atoms): 2,450 to 3,162 s each on 16 vCPUs (AMD EPYC).", "r²SCAN+rVV10 force constants in VASP, 4 runs (100 atoms): 536 to 1,141 s each on 16 vCPUs (AMD EPYC, Intel Xeon).", "r²SCAN+rVV10 elastic constants in VASP, 6 runs (100 atoms): 788 to 1,621 s each on 16 vCPUs (AMD EPYC, Intel Xeon).", "HSE06 levels in VASP, 4 runs (100 atoms): 197 to 232 s each on 16 vCPUs (AMD EPYC, Intel Xeon).", "r²SCAN optical spectrum in VASP, 4 runs (100 atoms): 577 to 1,523 s each on 16 vCPUs (AMD EPYC)."]}